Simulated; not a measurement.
{"step": "Al(CH3CH(CH2)CH3)(Cp)* → Al(Cp)* + CH3CH(CH2)CH3*", "abbreviations": {"CH3CH(CH2)CH3": "isobutyl, C4H9", "Cp": "cyclopentadienyl, C5H5"}, "face": "NiAl(110)", "about": "Part of a network of reactions for the thermal atomic layer deposition of NiAl on itself. The slab was cut from the crystal at rev-vdW-DF2's lattice (a = 2.881 Å), and is 6.2 Å thick, with its lowest 50% of atoms held and Al and Ni outermost. In rev-vdW-DF2 it had the lowest surface energy of 8 endings of 5 low-index faces that aren't polar, each in its smallest cell, at chemical potentials midway between those of the film's equilibria with its two neighbouring solids. In rev-vdW-DF2's tests of this slab with Cl, CO and an adatom, a finer k-mesh than the energies' moved an energy of adsorption by up to 0.02 eV (1.2%), a wider cell (where the site was the same) by 0.01 eV (1.1%), and more held layers by 0.04 eV (2.9%), where the percentages are of those energies' mean size.", "method": "Plane-wave PAW DFT in our DFT code. rev-vdW-DF2 made the structures and vibrations, from starts that learned potentials proposed, and r²SCAN+rVV10, optB88-vdW and RPBE are single points on those structures. optB88-vdW is close kin to rev-vdW-DF2, so their agreement shows little, and RPBE has no dispersion, so it binds large fragments too weakly. A star marks what is adsorbed. Each fragment is alone in its cell on a clean face, where a film that grows is crowded and rough. Energies are electronic, with no zero-point energy unless they say so. The slab is Al56Ni56, with its lowest 56 atoms held, in a cell of 1.64 nm² by 25 Å, with a dipole correction. Its k-mesh is 2×2 shifted for structures and 3×3 for energies, which are extrapolated from a Gaussian smearing of 0.2 eV. Each energy had a search for lower electronic states. rev-vdW-DF2's also tested for a magnet, and the other methods have spin only where it found one. Wavenumbers are with the slab held still, so by the reduced mass the stretch of a bond to one of its atoms is too low, by up to about half where that atom is much the lighter. Reactants and products are each at their lowest found, and apart, from runs that aren't among those timed here. Atoms count as bonded within 1.22 times the sum of their covalent radii plus 0.1 Å, and hollows of different stacking aren't told apart.", "search": "The learned potential PET-MAD began 18 scans and 40 guesses with the bonds half made, and refined the lowest, which it also tried at 24 other places. Another learned potential climbed from 32 copies of the lowest tops. DFT tried 4 of the lowest paths, and a lower one may exist. Moves between sites and conformers are taken to be faster than the step. One calculator jumped between all these structures, which is the likely cause of any warning on its trajectory's energy.", "known_errors": ["Against 15 barriers of small molecules on Ru, Rh, Ir and NiAl, derived from measurements (three are those of functionals that match molecular beams, one of them RPBE), the mean absolute error was 0.41 eV (46% of the mean size) in rev-vdW-DF2, 0.50 (55%) in r²SCAN+rVV10, 0.35 (39%) in optB88-vdW and 0.16 (18%) in RPBE. On average rev-vdW-DF2 put the 7 from the gas 0.56 eV (77%) too low, the 5 splittings on the surface 0.29 eV (31%) too low and the 3 recombinations 0.28 eV (22%) too high. In rev-vdW-DF2, 29 differences between them of over 0.2 eV (0.87 on average) were 58% off, and 86% had the right sign. So rev-vdW-DF2 missed our pass mark (0.2 eV and 25%, with differences under 50% off and 85% right in sign). RPBE met it. Trends between faces are barely tested. No measured case had a halogen, a precursor or a large ligand, or was on Mo or a silicide.", "In all 26 whole reactions that were checked against tabulated enthalpies (of metal halides, carbonyls and RuO₄), all four methods put the way from the gaseous precursor to the film too far uphill, by a mean 1.6 to 1.9 eV a molecule (47% to 57% of the mean size). Their spread doesn't show this error, and how it's shared among the steps is unknown.", "A random 162 steps were searched again on PET-MAD alone, about three times as hard and from another seed. In rev-vdW-DF2 its top was over 0.1 eV lower (about 14% of a typical barrier) in 24, and that much higher in 11. Only 10 of the lower ones were converged saddles that lead to the products, and those were at most 0.5 eV lower.", "As a test of the program alone, VASP made r²SCAN+rVV10 single points on the same structures for 1099 steps of smaller fragments without spin. Its barriers differed from our DFT code's by a mean 0.004 eV (0.6% of their mean size), and by at most 0.03."], "outcome": "The top is a saddle that was converged on DFT's forces, with a negative curvature along its mode. DFT relaxations from its two sides gave the structures before and after it. Those could stop at 0.05 eV/Å, so either may be a shelf and no true minimum.", "top_above_the_reactants_eV": {"rev-vdW-DF2": 0.36, "r²SCAN+rVV10": 0.31, "optB88-vdW": 0.4, "RPBE": 0.45, "range": "0.14 eV, 37% of their mean size (0.09 eV without RPBE)"}, "reaction_energy_eV": {"rev-vdW-DF2": -0.07, "r²SCAN+rVV10": -0.28, "optB88-vdW": 0.03, "RPBE": -0.21, "range": "0.31 eV, 210% of their mean size (0.31 eV without RPBE)", "signs": "too near zero to tell"}, "rates": {"about": "By transition-state theory, at kT/h over the highest in free energy of the top and the two sides, with no tunnelling, diffusion or count of equivalent paths. Where two fragments meet, a constant is per site, and is to be multiplied by both coverages. The adsorbate's atoms vibrate harmonically on a rigid slab, with imaginary modes and those under 50 cm⁻¹ raised to that, which understates the entropy of what is loosely bound.", "°C": [200, 300, 400], "forward": {"rev-vdW-DF2_zero_point_change_to_the_top_eV": -0.01, "rev-vdW-DF2_prefactor_over_the_top_at_300_°C_per_s": "1.5e+12", "log10_rate_constant_per_s": {"rev-vdW-DF2": [8.4, 9.1, 9.5], "r²SCAN+rVV10": [9.0, 9.5, 9.9], "optB88-vdW": [8.0, 8.7, 9.3], "RPBE": [7.4, 8.2, 8.8], "range": [1.6, 1.3, 1.1], "range_without_RPBE": [1.0, 0.8, 0.6]}}, "backward": {"rev-vdW-DF2_zero_point_change_to_the_top_eV": -0.02, "rev-vdW-DF2_prefactor_over_the_top_at_300_°C_per_s": "1.3e+12", "log10_rate_constant_per_s": {"rev-vdW-DF2": [7.8, 8.5, 9.1], "r²SCAN+rVV10": [6.1, 7.2, 7.9], "optB88-vdW": [8.4, 9.1, 9.6], "RPBE": [5.2, 6.4, 7.3], "range": [3.2, 2.7, 2.3], "range_without_RPBE": [2.3, 1.9, 1.7]}}}, "in_rev-vdW-DF2": {"apart": {"Al(CH3CH(CH2)CH3)(Cp)*": "Al to 2 Al and 2 Ni", "Al(Cp)*": "Al to 2 Al and 2 Ni", "CH3CH(CH2)CH3*": "C to 1 Al and 1 Ni"}, "along_the_path": {"before": {"eV_against_the_top_on_the_structures_mesh": -0.35, "parting_Al1–C2_Å": 2.02, "bonded": "Al to 2 Al and 2 Ni"}, "top": {"eV_against_the_top_on_the_structures_mesh": 0.0, "parting_Al1–C2_Å": 2.73, "bonded": "Al to 2 Al and 2 Ni; C to 1 Al"}, "after": {"eV_against_the_top_on_the_structures_mesh": -0.18, "parting_Al1–C2_Å": 3.58, "bonded": "Al to 2 Al and 2 Ni; C to 1 Al and 1 Ni"}}, "at_the_top": {"bonds_to_the_slab_Å": {"Al1–Ni(s)": [2.4, 2.44], "Al1–Al(s)": [2.73, 2.82], "C2–Al(s)": [2.13]}, "own_bonds_Å": {"C2–C5": 1.54, "C5–C7": 1.53, "C5–C11": 1.53, "Al1–C15": 2.14, "Al1–C17": 2.19, "C15–C17": 1.45, "C17–C19": 1.42, "C19–C21": 1.41, "Al1–C23": 2.53, "C15–C23": 1.42, "C21–C23": 1.41}, "bader_charge_e": 0.08, "bader_charges_e": {"Al1": 1.53, "C2": -0.66, "C5": 0.07, "C7": 0.02, "C11": 0.02, "C15": -0.36, "C17": -0.32, "C19": -0.09, "C21": -0.1, "C23": -0.11}, "work_function_eV": {"clean": 4.87, "with_it": 4.3}, "d_band_centre_of_the_bonded_atoms_when_clean_eV": -1.54, "largest_move_of_a_slab_atom_Å": 0.27, "wavenumbers_cm-1": "81i 40 50 59 68 84 101 116 121 139 149 185 190 237 268 306 344 387 450 494 536 575 602 758 774 795 797 826 835 860 886 895 924 938 978 985 1007 1039 1053 1056 1114 1133 1151 1168 1242 1268 1285 1331 1341 1346 1356 1369 1422 1424 1428 1432 1442 1448 2655 2863 2904 2914 2935 2964 2980 2985 2994 3120 3127 3136 3139 3155", "structure_Å": "Al1 0.00 0.00 1.83; C2 1.63 -2.13 2.31; H3 2.73 -2.05 2.21; H4 1.40 -1.42 3.12; C5 1.27 -3.55 2.80; H6 1.25 -4.22 1.91; C7 -0.11 -3.64 3.44; H8 -0.89 -3.18 2.81; H9 -0.12 -3.12 4.42; H10 -0.40 -4.68 3.62; C11 2.35 -4.10 3.74; H12 3.33 -4.14 3.23; H13 2.46 -3.47 4.63; H14 2.10 -5.12 4.07; C15 -0.72 -0.03 3.85; H16 -0.76 -1.04 4.26; C17 0.45 0.83 3.81; H18 1.45 0.58 4.17; C19 0.02 2.10 3.36; H20 0.66 2.96 3.18; C21 -1.37 2.05 3.12; H22 -1.98 2.86 2.72; C23 -1.83 0.75 3.42; H24 -2.84 0.38 3.31; Al(s) 1.24 -1.85 0.24; Al(s) -1.23 1.66 -0.08; Ni(s) 1.12 0.75 -0.15; Ni(s) -1.15 -0.85 -0.14"}}, "notes": ["Whatever has over nine atoms other than H is in a wider cell than the rest. Each energy is taken against its own cell's clean slab."], "run_times": ["a search for a fragment's poses with the learned potential PET-MAD (136 atoms): 1,981 s on 16 vCPUs (Intel Xeon).", "a search for a step's saddles with the learned potential PET-MAD (136 atoms): 2,017 s on 16 vCPUs (AMD EPYC).", "rev-vdW-DF2 search for a saddle and its ends in our DFT code, with the learned potential PET-MAD choosing the steps, 2 runs (136 atoms): 1,119 to 2,033 s each on 16 vCPUs (AMD EPYC).", "rev-vdW-DF2 relaxation of a slab in our DFT code (112 atoms): 39 s on 16 vCPUs (AMD EPYC).", "rev-vdW-DF2 single point on a slab in our DFT code, with a search for lower electronic states, 3 runs (112 to 136 atoms): 30 to 522 s each on 16 vCPUs (AMD EPYC).", "r²SCAN+rVV10 single point on a slab in our DFT code, with a search for lower electronic states, 2 runs (112 to 136 atoms): 181 to 373 s each on 16 vCPUs (AMD EPYC).", "optB88-vdW single point on a slab in our DFT code, with a search for lower electronic states, 2 runs (112 to 136 atoms): 49 to 95 s each on 16 vCPUs (AMD EPYC).", "RPBE single point on a slab in our DFT code, with a search for lower electronic states, 2 runs (112 to 136 atoms): 39 to 117 s each on 16 vCPUs (AMD EPYC).", "searches for saddles and their ends with a learned potential, and not DFT (136 atoms): 31 s on one shared H100.", "rev-vdW-DF2 force constants of an adsorbate by finite differences in our DFT code, 4 runs (136 atoms): 1,235 to 1,542 s each on 16 vCPUs (AMD EPYC)."]}